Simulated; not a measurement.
{"formula": "TaRu3", "space_group": "P-6m2", "property": "dilute substitutional solute", "of": {"solute": "Cu"}, "method": {"name": "r²SCAN supercell, relaxed in a fixed cell and corrected for its strain", "program": "dft", "known_error": "In pure non-magnetic metals, plain r²SCAN missed 22 measured heats of solution by 0.13 eV on average and up to 0.5, 32 changes of volume by 0.6 Å³ and up to 3.8, with transition metals' the worst, and 18 bindings with a vacancy by 0.07 eV and up to 0.2, and all three heats at saturation were 0.3 to 0.7 eV too high; no compound was checked."}, "notes": ["One atom of Cu took the place of one of Ta or Ru in a supercell of 48 atoms that repeats every 9.5 Å, and the atoms were relaxed in the fixed cell. Each of three unlike sites was calculated.", "No site between the atoms was calculated. Each relaxation kept its starting symmetry, so a lower form with less would have been missed. Zero-point motion and the entropy of vibrations are left out.", "An element's sites are numbered in the order in which the structure lists them.", "The values leave out spin–orbit coupling."], "caution": "The crystal's structure or ground state is in some doubt; see the notes after the results.", "structure": {"cell": {"a": 2.754, "c": 8.909}, "sites": [["Ta", "1a", 0, 0, 0], ["Ru", "1b", 0, 0, 0.5], ["Ru", "2h", "1/3", "2/3", 0.2661]], "relaxed_in": "r²SCAN", "starting_structure": "an ordered model of a disordered alloy, made by putting other elements into a structure from the Materials Project or the Crystallography Open Database and relaxing it with the learned potential PET-OMat"}, "values": {"replaces": "Ta", "heat_of_solution_from_its_element_eV": -1.34, "chemical_potential_of_the_replaced_atom_for_that_heat_from_its_element_eV": -1.07, "heat_of_solution_at_saturation_eV": -1.34, "change_of_volume_Å3_per_solute_atom": -6.6}, "ground_state": {"method": "r²SCAN", "program": "dft", "energy_above_hull_meV_per_atom": 311, "magnetic_order": "none"}, "notes_on_the_results": {"notes": ["Its heat of solution on Ta is −1.34 eV, counted from fcc Cu (space group Fm-3m), so dissolving it gives off heat. That is for the growth of the host that favours the solute most, with a chemical potential, counted from the element at 0 K, of −1.07 eV for Ta, in equilibrium with elemental Ru. It would be 0.70 eV on Ru2 and 1.14 eV on Ru1, in the growth that favours each. None of the compounds of Cu that were calculated would form first in that growth, so the heat at saturation is the same. With little or no cost even then, it may dissolve far beyond the dilute limit, or form a compound that isn't listed. The host lies 311 meV per atom above its competing phases, which set the chemical potentials. Its own atoms' are on average that much higher, and one element's may be several times that, which would shift the heats.", "Relaxing moves the nearest atoms: 6 Ta by 0.05 Å inwards on average; 6 Ru by 0.05 Å inwards on average. By the cell's stress and the host's bulk modulus, each atom of Cu would shrink the crystal by 6.6 Å³, or 45% of a mean atom's volume. For the fixed cell's strain, 0.04 eV has been taken off its energy there. The Cu has next to no moment.", "The remaining notes are on the crystal's structure and ground state.", "Another structure of this formula, one from the Materials Project in space group Pm-3m, lies 246 meV per atom below the crystal."]}, "run_times": {"this_property": ["Choice of a supercell: 5 s on 16 vCPUs (AMD EPYC).", "r²SCAN single point, 6 runs: from 9 s (4 atoms, 2,592 k-points) to 5.2 min (48 atoms, 6×6×6 k-mesh) on 4 vCPUs, summing to 12 min.", "r²SCAN single point, 2 runs (48 atoms, 25 k-points, spin-polarised): 30 to 34 s each on 16 vCPUs (AMD EPYC).", "r²SCAN single point (48 atoms, 6×6×6 k-mesh): 5 s on one H100 GPU.", "r²SCAN relaxation in a fixed cell, 5 runs (48 atoms, 25 k-points): from 20 s to 37 s (both of those: 4 steps) on 16 vCPUs (AMD EPYC), summing to 2.2 min.", "r²SCAN relaxation in a fixed cell (48 atoms, 25 k-points, 6 steps): 4 s on one H100 GPU.", "Together these used 1.7 vCPU-hours and 9 s of an H100.", "Its runs, timed or not, include those on the perfect crystal, but not any shared ones behind its elements' energies and its competing phases."]}}